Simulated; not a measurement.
{"formula": "GaSeS", "space_group": "P1", "property": "electric field gradients and quadrupole couplings", "method": {"name": "r²SCAN+rVV10", "program": "dft", "known_error": "In our tests on 74 crystals, 83 quadrupole couplings of various elements lay typically 10% from the measured ones, and within 25% four times in five, though small ones can be far off."}, "notes": ["The gradients are for atoms at rest. Vzz is the tensor's principal value of largest size. A coupling is the size of eQVzz/h, for the isotope's tabulated quadrupole moment Q (Stone, IAEA, INDC(NDS)-0833, 2021). A site's number counts its element's sites in the structure's order.", "The remaining notes are on the crystal's structure and ground state.", "The gap in r²SCAN+rVV10 is typically 20 to 30% too narrow, by our tests."], "caution": "Some of these results are doubtful; see the notes after them.", "values": {"sites": {"Ga1": {"Vzz_1e21_V_per_m2": -5.26, "asymmetry": 0.4, "Vzz_axis": "at 33° to its shortest bond (to S)", "isotope": "69Ga", "quadrupole_coupling_size_MHz": 21.7, "highest_NQR_line_MHz": 11.2}, "Ga2": {"Vzz_1e21_V_per_m2": -8.03, "asymmetry": 0.31, "Vzz_axis": "towards a neighbouring S", "isotope": "69Ga", "quadrupole_coupling_size_MHz": 33.2, "highest_NQR_line_MHz": 16.9}, "Se1": {"Vzz_1e21_V_per_m2": 31.5, "asymmetry": 0.61}, "Se2": {"Vzz_1e21_V_per_m2": 62.6, "asymmetry": 0.92}, "S1": {"Vzz_1e21_V_per_m2": -14.0, "asymmetry": 0.47, "isotope": "33S", "quadrupole_coupling_size_MHz": 23.6, "highest_NQR_line_MHz": 12.2}, "S2": {"Vzz_1e21_V_per_m2": -8.64, "asymmetry": 0.26, "isotope": "33S", "quadrupole_coupling_size_MHz": 14.5, "highest_NQR_line_MHz": 7.33}}}, "structure": {"cell": {"a": 3.754, "b": 5.849, "c": 6.846, "alpha": 70.49, "beta": 85.71, "gamma": 80.56}, "sites": [["Ga", "1a", 0, 0, 0], ["Ga", "1a", 0.3156, 0.5752, 0.7415], ["Se", "1a", 0.8247, 0.6757, 0.4974], ["Se", "1a", 0.9075, 0.091, 0.3173], ["S", "1a", 0.1682, 0.5984, 0.0521], ["S", "1a", 0.4832, 0.1596, 0.789]], "relaxed_in": "r²SCAN+rVV10", "starting_structure": "a calculated one from the Alexandria database"}, "ground_state": {"method": "r²SCAN+rVV10", "program": "dft", "energy_above_hull_meV_per_atom": 92, "magnetic_order": "none"}, "notes_on_the_results": {"notes": ["By Löwdin's projections, Ga1's p orbital along the axis of Vzz holds 0.59 electrons, and the two across it 0.54 each on average; Ga2's p orbital along the axis of Vzz holds 0.61 electrons, and the two across it 0.54 each on average. These counts move charge from anions to cations, so they compare only between sites with like neighbours, and to about 0.03 electron. In our tests an imbalance of under 0.2 electron followed the gradient poorly.", "Where the asymmetry is near 1, Vzz's sign and axis say little."]}, "run_times": {"this_property": ["r²SCAN+rVV10 single point with electric field gradients (6 atoms, 300 k-points): 9 s on 16 vCPUs (AMD EPYC).", "r²SCAN+rVV10 single point (6 atoms, 300 k-points): 10 s on 16 vCPUs (AMD EPYC).", "Together these used 5.1 vCPU-minutes."]}}